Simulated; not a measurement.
{"formula": "Ti2PtCu3", "space_group": "Fddd", "property": "orbital make-up of the electronic states", "method": {"name": "r²SCAN, with Löwdin's projections of the states", "program": "our DFT code", "known_error": "In our tests on 61 crystals, our DFT code and VASP agreed within 0.05 eV on a centre and 1 point on a share nine times in ten, but another choice of orbitals often changes a share by 10 to 60% of itself, and typically moves a centre by 0.1 eV, or by 0.3 for an early metal's d and 0.7 for a metal's p."}, "notes": ["Our DFT code projects the states on free atoms' orbitals, made orthogonal by Löwdin's method, and our own script averages over energy, so counts and shares are approximate.", "A shell's centre is the mean energy of the middle 80% of its filled states, over all its element's atoms, and its marks are the means around their 10% and 90% points. Its count includes its share of the bonds, so a formally empty shell has one too.", "Energies are from the Fermi level, and states are counted down to −12 eV, or −17 for Ti 3d. A shell may have gaps between its marks, so its centre is a mean and needn't be a level. Weight in a distant band can pull a mark far out, and the centre too.", "Densities of states are of both spins, and are converged to about 5%, except beside narrow peaks and in dips. Those at the Fermi level are averaged over about 0.1 eV, so beside a steep edge they take in its tail.", "The rest of the states lies in shells that aren't named, such as most elements' outer s, or in no orbital, as between the atoms. Most metals' empty p shells aren't projected on, so their neighbours' counts and shares take in part of that weight.", "These states are calculated without spin–orbit coupling, which would split Pt 5d."], "values": {"filled_shells": {"Ti 3d": {"electrons_per_atom": 3.0, "centre_eV": -2.19, "lower_mark_eV": -5.3, "upper_mark_eV": -0.3}, "Pt 5d": {"electrons_per_atom": 8.9, "centre_eV": -4.31, "lower_mark_eV": -5.5, "upper_mark_eV": -2.4}, "Cu 3d": {"electrons_per_atom": 9.7, "centre_eV": -3.44, "lower_mark_eV": -4.7, "upper_mark_eV": -2.4}}, "states_at_the_fermi_level_per_eV_per_atom": 0.44, "mean_states_per_eV_per_atom_in_ranges_from_the_fermi_level": {"−1.5 to 0 eV": 0.58, "−0.3 to 0 eV": 0.54, "0 to 0.3 eV": 0.72, "0 to 1.5 eV": 0.8}, "shares_at_the_fermi_level_percent": {"Ti 3d": 68, "Cu 3d": 10, "Pt 5d": 5, "the rest": 17}, "states_at_the_fermi_level_per_eV_per_atom_of_its_element": {"Ti 3d": 0.9, "Pt 5d": 0.14, "Cu 3d": 0.088}}, "structure": {"origin_choice": 2, "cell": {"a": 5.565, "b": 7.287, "c": 16.271}, "sites": [["Ti", "16g", 0.125, 0.125, 0.3011], ["Pt", "8a", 0.125, 0.125, 0.125], ["Cu", "8b", 0.125, 0.125, 0.625], ["Cu", "16g", 0.125, 0.125, 0.4651]], "relaxed_in": "r²SCAN", "starting_structure": "a calculated one from the Alexandria database"}, "ground_state": {"method": "r²SCAN", "program": "our DFT code", "energy_above_hull_meV_per_atom": 69, "magnetic_order": "none"}, "notes_on_the_results": {"notes": ["Within 1.5 eV of the Fermi level the density of states, per eV and atom and averaged over about 0.1 eV, is highest (1.00) at −0.35 eV. It stays above half of that from −0.62 to −0.18 eV. Within 1.5 eV of the Fermi level it is lowest (0.37) at −0.10 eV."]}, "run_times": {"this_property": ["Our DFT code, r²SCAN single point with density of states (12 atoms, 8×8×8 k-mesh, 15×15×15 k-mesh for the density of states): 36 s on 16 vCPUs (AMD EPYC)."]}}